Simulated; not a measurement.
{"formula": "Hf2NbMn8Al", "space_group": "P3m1", "property": "altermagnetism and spin splitting", "method": {"name": "r²SCAN", "program": "dft", "known_error": "Its classing of a given order agreed with a second analysis for all 137 antiferromagnets in our tests, so it is as sure as the calculated order and structure."}, "notes": ["The values leave out spin–orbit coupling.", "The remaining notes are on the crystal's structure and ground state.", "r²SCAN can give a metal moments that are too large, or that the real one lacks, and can choose the wrong order.", "r²SCAN's large moments on Mn made several metals' volumes over 5% too large in our tests."], "caution": "The crystal's structure or ground state is in some doubt; see the notes after the results.", "structure": {"cell": {"a": 5.06, "c": 8.081}, "sites": [["Hf", "1a", 0, 0, 0], ["Hf", "1b", "1/3", "2/3", 0.4928], ["Nb", "1a", 0, 0, 0.638], ["Mn", "1c", "2/3", "1/3", 0.0674], ["Mn", "1c", "2/3", "1/3", 0.5684], ["Mn", "3d", 0.4953, 0.5047, 0.8158], ["Mn", "3d", 0.8385, 0.1615, 0.3157], ["Al", "1b", "1/3", "2/3", 0.1261]], "relaxed_in": "r²SCAN", "starting_structure": "a calculated one, made by putting other elements into a structure from the Materials Project or the Crystallography Open Database and relaxing it with the learned potential PET-OMat"}, "values": {"is_altermagnet": false, "largest_spin_moment_within_a_sphere_μB": 3.03}, "ground_state": {"method": "r²SCAN", "program": "dft", "energy_above_hull_meV_per_atom": 35, "magnetic_order": "antiferromagnetic"}, "notes_on_the_results": {"notes": ["In the calculated order, spins are opposed in 2/3 of the Mn4–Mn4 pairs at 2.45 Å and in 2/3 of the Mn3–Mn3 pairs at 2.46 Å. An element's sites are numbered as they come in the structure. The real crystal's pattern can be another.", "It isn't an altermagnet, since a translation takes one spin's atoms to the other's, which makes the two spins' bands the same at every k-point. None of the orders that were searched is one.", "The remaining notes are on the crystal's structure and ground state.", "In its magnetic order, a distortion strains the crystal by up to 1.4% and shifts atoms by up to 0.07 Å, which is averaged out in the structure that is given."]}}